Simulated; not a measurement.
{"formula": "BaPuO3", "space_group": "Pnma", "property": "band gap", "method": {"name": "HSE06, without phonons or spin–orbit coupling", "program": "dft", "known_error": "We have no test on such magnets, and in our tests on four magnetic dioxides of actinides HSE06 missed the measured gap by 0.3 eV on average."}, "notes": ["Spin–orbit coupling, which is left out, splits a partly filled f shell, and may change this gap markedly.", "The remaining notes are on the crystal's structure and ground state.", "A partly filled 5f shell has several states in r²SCAN, and a calculation can end in one that is up to 0.1 eV per atom above the lowest, with another gap and another ranking of the magnetic orders.", "r²SCAN puts the filled 5f levels of plutonium too high and the empty ones too low, so the real gap may be much wider than r²SCAN's, as it was by 1.5 to 2 eV in our tests of three dioxides.", "r²SCAN can choose the wrong magnetic order, or give one to a crystal that really has none."], "caution": "The crystal's structure or ground state is in some doubt; see the notes after the results.", "values": {"band_gap_eV": 2.56, "gap_type": "direct", "valence_top_at": "Γ", "conduction_bottom_at": "Γ", "least_direct_gap_eV": 2.56, "band_gap_with_spin_orbit_eV": null}, "structure": {"cell": {"a": 6.188, "b": 8.759, "c": 6.216}, "sites": [["Ba", "4c", 0.0169, 0.25, 0.4905], ["Pu", "4a", 0, 0, 0], ["O", "4c", 0.4846, 0.25, 0.5722], ["O", "8d", 0.2323, 0.5428, 0.731]], "relaxed_in": "r²SCAN", "starting_structure": "a measured one from the Crystallography Open Database"}, "ground_state": {"method": "r²SCAN", "program": "dft", "energy_above_hull_meV_per_atom": 0, "band_gap_eV": 0.78, "band_gap_with_spin_orbit_eV": 0.73, "magnetic_order": "ferromagnetic", "kind_of_order_is_decided_in_this_method": false}, "notes_on_the_results": {"notes": ["Both edges belong to the majority spin.", "HSE06 with spin–orbit coupling isn't set up here for magnets. The change that the coupling makes in r²SCAN would leave a gap of 2.50 eV, but what it does to this partly filled shell there needn't hold in HSE06.", "The remaining notes are on the crystal's structure and ground state.", "The ground state's moments on plutonium are the spins alone, without the orbital moments that spin–orbit coupling brings. The real moments on plutonium, and their order, may be quite different, or they may vanish.", "The magnetic order is undecided, since the lowest states are too close to rank with confidence.", "The gap depends on the order: in r²SCAN and on the same k-points, another state, with opposed spins and no net moment, has a gap that is 0.06 eV wider."]}, "run_times": {"this_property": ["HSE06 single point with band energies, 2 runs (20 atoms, 24 k-points, bands at 5 k-points, spin-polarised): 6.6 to 7.6 min each on 16 vCPUs (AMD EPYC).", "PBEsol+U single point, 2 runs (20 atoms, 8 k-points, spin-polarised): 8 to 41 s each on 4 vCPUs.", "PBEsol+U search for the lowest filling of the orbitals (20 atoms, 8 k-points, spin-polarised, light settings): 2.8 min on 4 vCPUs (AMD EPYC).", "Together these used 4.0 vCPU-hours."]}}